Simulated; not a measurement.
{"formula": "MgMnRu2", "space_group": "P4/mmm", "property": "altermagnetism and spin splitting", "method": {"name": "r²SCAN", "program": "dft", "known_error": "Its classing of a given order agreed with a second analysis for all 137 antiferromagnets in our tests, so it is as sure as the calculated order and structure."}, "notes": ["The remaining notes are on the crystal's structure and ground state.", "r²SCAN can give a metal moments that are too large, or that the real one lacks, and can choose the wrong order."], "structure": {"cell": {"a": 2.988, "c": 6.323}, "sites": [["Mg", "1a", 0, 0, 0], ["Mn", "1b", 0, 0, 0.5], ["Ru", "2h", 0.5, 0.5, 0.2739]], "relaxed_in": "r²SCAN", "starting_structure": "a calculated one from the Alexandria database"}, "values": {"is_altermagnet": false, "largest_spin_moment_within_a_sphere_μB": 3.15}, "ground_state": {"method": "r²SCAN", "program": "dft", "energy_above_hull_meV_per_atom": 102, "magnetic_order": "antiferromagnetic"}, "notes_on_the_results": {"notes": ["In the calculated order, spins are parallel out to 5.98 Å, and opposed in all of the Mn–Mn pairs at 6.32 Å and in none at 6.68 Å. The real crystal's pattern can be another.", "It isn't an altermagnet, since a translation takes one spin's atoms to the other's, which makes the two spins' bands the same at every k-point. None of the orders that were searched is one."]}}